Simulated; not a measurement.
{"material": "amorphous SiO₂/largely crystalline HfO₂ with an oxide layer of 75% Y and 25% Nb", "family": "dipole layers between amorphous silica and largely crystalline hafnia", "design": {"dopant": "Nb", "codopant": "Y", "share": 75}, "added_cations_1e14_per_cm2": {"Nb": 1.81, "Y": 5.44}, "method": "Learned potentials made this structure. NEP89 quenched the two films, and PET-MAD relaxed them, and then, with every mass set to 25 u, melted the middle of the stack at 5000 K, held it at 3200 K for 4.5 ps, cooled it to 1400 K in 9 ps and then to 100 K, and relaxed it. r²SCAN at 500 eV (PAW, Γ point, dipole correction) then relaxed it for up to 12 steps, towards 0.12 eV/Å. Atoms tagged 0 stayed where the potentials put them, and those tagged 2 moved as one body. The undoped stacks' and crystalline oxides' values were calculated beforehand in the DFT code, with the same PAW files. A threshold shift is the vacuum step of a blank, which is the same stack with a layer of HfO₂, less this stack's.", "check_against_measurements": "This method missed its check: for six elements, differences between mean shifts were 0.32 V off, where 0.25 was allowed and predicting no change gives 0.44. That supports a large change's direction, and not its size. The other quantities are unchecked. No measured shift was compared for Nb. Measured with Y alone, in other stacks: −0.14 V for 0.1 nm of its oxide, and −0.22 V for 0.7 nm (Zheng et al., IEEE Transactions on Electron Devices, 2022).", "limits": "There is no silicon channel, gate metal or fixed charge, and the layer was put at the interface by hand. The potentials have no explicit long-range electrostatics. PET-MAD's energies favour large dipoles more than r²SCAN's do, so it probably exaggerates differences between layers. The slab's free faces can set its gap. The melt's height is fixed by an assumed volume for each oxide, which the added thickness mostly repeats.", "note": "This is one small glass. Its step scatters from glass to glass by 0.6 to 1.2 V, depending on the layer, so only the mean of many is a prediction. A state's shares are as the DFT code divides it among the atoms, and another division would give other shares.", "zero_of_the_shifts": "The blank only adds HfO₂ to HfO₂, which should shift nothing, yet its vacuum step lies 0.26 ± 0.05 V from that of the stack with no layer, for an unknown cause. So the zero of these shifts is unsure by about that much, and those from the blank were mostly more negative than the measured ones.", "threshold_shift_of_all_cells_V": {"mean": -0.374, "standard_error": 0.071, "cells": 128, "mean_from_the_stack_with_no_layer": -0.109}, "r2SCAN": {"vacuum_step_hafnia_less_silica_eV": -1.566, "slab_gap_eV": 3.318, "highest_filled_state_shares": {"O": 0.94, "Si": 0.01, "Hf": 0.01, "Nb": 0.0, "Y": 0.03}, "lowest_empty_state_shares": {"O": 0.34, "Si": 0.01, "Hf": 0.04, "Nb": 0.61, "Y": 0.01}, "threshold_shift_V": 0.77, "largest_force_left_eV_per_angstrom": 0.274, "dopants": {"Nb": {"effective_coordination_number": 4.63, "oxygen_bond_angstrom": 1.918, "share_of_its_oxygens_on_Si": 0.11, "share_of_its_oxygens_on_Hf": 0.56}, "Y": {"effective_coordination_number": 5.67, "oxygen_bond_angstrom": 2.276, "share_of_its_oxygens_on_Si": 0.39, "share_of_its_oxygens_on_Hf": 0.57}}, "Si_O_Si_bridges": 43, "oxygens_on_one_Si": 10, "O_O_bonds": 0}, "structure_from_the_learned_potentials": {"cell_angstrom": [10.5, 10.5, 29.0], "elements": "O Si O O Si O O O Si O O O Si Si O O Si O O Si Si Si O O O O O O O Si Si O O Si O Si Si O Si O O O O O O O Si O O Si O Si O Si O Si O O O Si O O O Si O O Si Si O O O O O O Hf O O Hf O Hf O Hf O O Hf O O O O O O Hf O O Hf Hf O O Hf O Hf O O O O O O Hf Hf Hf O Hf O Hf Hf O Hf O O O O Hf O O O Hf Hf O O Hf O O O Hf O O Hf O O O Hf O O O O Nb Y O Y O Y O O Nb Y O O Y O Y O O O O O O", "tags": "1110100111100111100000000110110111001101000010001111101001101001000010112221222212112121221121211111221121111122211211221122122112221211122212211111111111111111111111", "positions_angstrom": [[1.818, 9.518, 11.098], [0.416, 10.368, 11.102], [5.975, 6.183, 9.193], [5.727, 4.44, 7.344], [6.247, 0.73, 11.014], [9.86, 3.636, 5.944], [4.069, 10.345, 7.683], [7.842, 7.703, 10.48], [1.049, 1.909, 13.067], [6.788, 3.758, 9.604], [6.999, 9.68, 14.484], [3.89, 1.062, 5.34], [5.192, 7.603, 6.128], [5.264, 3.963, 12.86], [0.903, 4.717, 10.073], [3.258, 5.651, 9.054], [1.654, 5.924, 9.245], [2.062, 2.992, 5.693], [9.553, 6.292, 6.102], [6.739, 4.906, 8.502], [4.602, 10.347, 6.138], [10.162, 10.208, 6.57], [0.714, 2.523, 7.88], [4.682, 3.587, 5.256], [3.867, 2.398, 7.599], [8.713, 8.207, 13.313], [2.56, 1.6, 12.564], [0.279, 1.008, 5.773], [8.921, 2.278, 9.182], [8.59, 8.674, 9.468], [3.622, 2.554, 5.979], [1.433, 7.206, 10.196], [4.216, 3.442, 11.684], [7.266, 8.967, 13.0], [6.201, 0.14, 6.305], [4.479, 6.776, 8.972], [2.533, 8.034, 11.038], [0.626, 1.234, 10.231], [4.22, 1.172, 8.625], [3.308, 1.549, 9.937], [7.399, 4.626, 5.368], [4.439, 8.884, 5.43], [8.222, 4.952, 7.815], [5.248, 6.187, 5.334], [5.675, 0.883, 9.465], [1.017, 6.368, 7.81], [5.783, 4.693, 5.752], [9.318, 7.638, 8.438], [10.212, 5.83, 12.308], [0.013, 4.502, 11.435], [4.913, 0.902, 11.946], [3.696, 1.918, 11.481], [0.202, 0.561, 12.598], [8.778, 4.847, 6.269], [6.966, 9.948, 11.731], [7.301, 9.563, 6.808], [8.658, 9.953, 6.029], [0.549, 3.266, 12.314], [2.616, 7.47, 12.558], [10.303, 7.266, 7.194], [7.372, 1.877, 11.257], [10.142, 0.188, 8.124], [4.367, 7.405, 7.499], [8.012, 3.001, 10.304], [7.586, 9.566, 8.41], [0.325, 8.695, 6.54], [10.347, 1.604, 8.892], [0.586, 2.57, 6.265], [8.959, 4.139, 10.99], [6.732, 8.081, 6.405], [9.655, 9.548, 10.452], [3.972, 7.851, 10.175], [8.662, 9.527, 21.729], [5.163, 6.804, 21.929], [1.664, 8.278, 23.314], [5.384, 10.37, 17.975], [3.405, 1.882, 23.738], [10.41, 0.442, 22.208], [5.156, 4.274, 21.732], [10.41, 5.69, 22.215], [0.629, 5.027, 15.244], [5.165, 8.277, 23.319], [7.06, 8.044, 19.88], [3.245, 3.015, 19.807], [6.911, 0.44, 22.216], [4.143, 9.252, 14.69], [6.909, 1.88, 23.743], [3.452, 10.325, 19.999], [10.413, 9.573, 23.682], [1.661, 6.803, 21.926], [8.478, 5.416, 17.879], [8.842, 4.318, 19.654], [1.66, 1.554, 21.922], [8.277, 2.634, 18.77], [8.657, 3.026, 23.319], [1.427, 9.37, 19.546], [2.441, 8.298, 18.109], [8.759, 0.241, 17.934], [6.924, 1.28, 18.082], [5.485, 2.728, 13.914], [1.657, 3.026, 23.316], [6.916, 9.573, 23.692], [1.326, 0.17, 18.044], [6.282, 1.951, 16.324], [3.413, 7.134, 23.738], [7.98, 8.293, 17.608], [0.009, 2.978, 19.798], [4.933, 4.149, 19.664], [10.287, 1.586, 18.378], [3.34, 6.499, 17.835], [10.41, 1.879, 23.739], [3.411, 5.69, 22.213], [8.662, 6.804, 21.928], [7.805, 8.083, 15.674], [1.629, 4.196, 19.547], [8.66, 1.557, 21.926], [6.744, 6.706, 18.319], [10.328, 8.237, 19.491], [3.415, 9.576, 23.69], [10.414, 7.131, 23.743], [10.46, 5.446, 20.111], [8.682, 9.294, 19.485], [5.168, 9.524, 21.733], [5.161, 1.553, 21.929], [6.884, 5.242, 19.974], [8.664, 8.277, 23.316], [6.91, 5.689, 22.217], [3.35, 5.584, 19.982], [7.878, 4.38, 15.203], [3.41, 0.44, 22.212], [6.901, 4.322, 23.693], [1.667, 9.525, 21.729], [1.823, 5.163, 17.756], [5.157, 3.028, 23.318], [6.948, 0.159, 20.042], [10.315, 0.272, 20.08], [5.343, 9.318, 19.65], [8.652, 4.276, 21.735], [6.915, 7.13, 23.744], [1.658, 4.275, 21.732], [2.695, 9.221, 16.111], [10.403, 4.322, 23.689], [3.406, 4.325, 23.69], [1.638, 2.628, 17.805], [5.129, 5.163, 17.857], [9.278, 4.901, 16.165], [5.662, 4.072, 15.761], [4.944, 7.618, 18.618], [7.909, 6.244, 11.986], [5.5, 2.464, 18.878], [0.4, 7.246, 13.967], [6.463, 6.78, 16.119], [6.559, 4.623, 12.206], [1.6, 3.536, 16.067], [5.124, 0.719, 14.834], [9.338, 6.822, 15.509], [4.694, 5.081, 13.925], [4.352, 7.241, 13.942], [3.392, 3.66, 15.968], [3.496, 1.333, 18.283], [6.304, 7.643, 12.96], [1.126, 2.256, 14.656], [1.133, 8.886, 15.068], [3.34, 7.092, 15.958], [3.377, 0.648, 16.213], [10.003, 3.263, 16.824]]}, "structure_after_r2SCAN": {"cell_angstrom": [10.5, 10.5, 29.0], "elements": "O Si O O Si O O O Si O O O Si Si O O Si O O Si Si Si O O O O O O O Si Si O O Si O Si Si O Si O O O O O O O Si O O Si O Si O Si O Si O O O Si O O O Si O O Si Si O O O O O O Hf O O Hf O Hf O Hf O O Hf O O O O O O Hf O O Hf Hf O O Hf O Hf O O O O O O Hf Hf Hf O Hf O Hf Hf O Hf O O O O Hf O O O Hf Hf O O Hf O O O Hf O O Hf O O O Hf O O O O Nb Y O Y O Y O O Nb Y O O Y O Y O O O O O O", "tags": "1110100111100111100000000110110111001101000010001111101001101001000010112221222212112121221121211111221121111122211211221122122112221211122212211111111111111111111111", "positions_angstrom": [[1.82, 9.504, 11.081], [0.408, 10.326, 11.052], [5.976, 6.183, 9.179], [5.727, 4.44, 7.344], [6.222, 0.835, 10.905], [9.86, 3.636, 5.944], [4.069, 10.345, 7.683], [7.846, 7.665, 10.446], [0.974, 1.886, 12.935], [6.782, 3.731, 9.564], [6.713, 9.734, 14.084], [3.89, 1.062, 5.34], [5.192, 7.603, 6.128], [5.046, 4.092, 12.645], [0.868, 4.717, 10.005], [3.264, 5.646, 9.05], [1.661, 5.924, 9.228], [2.062, 2.992, 5.693], [9.553, 6.292, 6.102], [6.739, 4.906, 8.502], [4.602, 10.347, 6.138], [10.162, 10.208, 6.57], [0.714, 2.523, 7.88], [4.682, 3.587, 5.256], [3.867, 2.398, 7.599], [8.453, 8.252, 13.121], [2.529, 1.578, 12.536], [0.279, 1.008, 5.773], [8.936, 2.281, 9.22], [8.578, 8.663, 9.454], [3.622, 2.554, 5.979], [1.448, 7.192, 10.193], [4.027, 3.491, 11.472], [7.055, 8.969, 12.638], [6.201, 0.14, 6.305], [4.479, 6.776, 8.972], [2.555, 8.033, 11.006], [0.654, 1.198, 10.199], [4.22, 1.172, 8.625], [3.246, 1.442, 9.896], [7.399, 4.626, 5.368], [4.439, 8.884, 5.43], [8.222, 4.952, 7.815], [5.248, 6.187, 5.334], [5.693, 1.035, 9.375], [1.017, 6.368, 7.81], [5.783, 4.693, 5.752], [9.318, 7.638, 8.438], [10.25, 5.866, 12.257], [-0.002, 4.541, 11.378], [4.883, 0.951, 11.854], [3.613, 1.928, 11.399], [0.135, 0.546, 12.516], [8.778, 4.847, 6.269], [6.899, 9.955, 11.37], [7.301, 9.563, 6.808], [8.658, 9.953, 6.029], [0.534, 3.252, 12.178], [2.678, 7.452, 12.513], [10.303, 7.266, 7.194], [7.346, 1.942, 11.283], [10.142, 0.188, 8.124], [4.367, 7.405, 7.499], [8.006, 3.03, 10.301], [7.586, 9.566, 8.41], [0.325, 8.695, 6.54], [10.347, 1.604, 8.892], [0.586, 2.57, 6.265], [8.915, 4.191, 10.996], [6.732, 8.081, 6.405], [9.646, 9.528, 10.418], [3.97, 7.878, 10.13], [8.387, 9.7, 21.221], [4.887, 6.977, 21.42], [1.388, 8.451, 22.806], [5.09, 10.569, 17.522], [3.129, 2.056, 23.23], [10.134, 0.615, 21.7], [4.88, 4.448, 21.224], [10.134, 5.864, 21.707], [0.484, 5.0, 14.887], [4.889, 8.451, 22.811], [6.751, 8.22, 19.382], [3.083, 3.188, 19.381], [6.635, 0.613, 21.707], [3.856, 9.305, 14.547], [6.633, 2.053, 23.235], [3.168, 10.524, 19.502], [10.137, 9.746, 23.173], [1.385, 6.977, 21.418], [8.14, 5.498, 17.372], [8.578, 4.465, 19.158], [1.384, 1.727, 21.414], [8.019, 2.738, 18.337], [8.381, 3.2, 22.811], [1.158, 9.544, 19.064], [2.176, 8.41, 17.731], [8.49, 0.347, 17.438], [6.692, 1.392, 17.62], [5.265, 2.822, 13.642], [1.382, 3.199, 22.807], [6.64, 9.747, 23.183], [1.007, 0.213, 17.454], [6.234, 1.871, 15.786], [3.137, 7.307, 23.23], [7.912, 8.36, 17.215], [-0.296, 3.114, 19.372], [4.699, 4.378, 19.133], [9.982, 1.723, 17.916], [3.041, 6.62, 17.381], [10.134, 2.052, 23.231], [3.135, 5.864, 21.705], [8.386, 6.978, 21.419], [7.847, 8.301, 15.228], [1.359, 4.267, 19.115], [8.384, 1.73, 21.418], [6.495, 6.917, 17.787], [10.079, 8.391, 19.097], [3.139, 9.749, 23.182], [10.138, 7.305, 23.234], [10.193, 5.584, 19.591], [8.428, 9.414, 19.014], [4.892, 9.698, 21.225], [4.885, 1.726, 21.421], [6.606, 5.431, 19.472], [8.388, 8.451, 22.808], [6.634, 5.862, 21.708], [3.104, 5.762, 19.47], [7.668, 4.532, 14.722], [3.134, 0.613, 21.704], [6.625, 4.495, 23.185], [1.391, 9.698, 21.22], [1.56, 5.228, 17.332], [4.881, 3.201, 22.81], [6.657, 0.326, 19.55], [10.059, 0.438, 19.581], [5.042, 9.472, 19.151], [8.376, 4.45, 21.227], [6.639, 7.303, 23.236], [1.382, 4.448, 21.224], [2.289, 9.47, 15.814], [10.127, 4.495, 23.181], [3.13, 4.498, 23.182], [1.369, 2.698, 17.544], [4.867, 5.435, 17.325], [9.063, 5.01, 15.716], [5.489, 3.953, 15.52], [4.68, 7.839, 18.018], [7.866, 6.226, 11.96], [5.272, 2.825, 18.054], [0.823, 7.06, 13.926], [6.313, 7.145, 15.583], [6.336, 4.756, 12.006], [1.419, 3.582, 15.804], [4.867, 0.747, 14.415], [9.273, 6.862, 15.151], [4.454, 5.139, 13.76], [4.456, 7.332, 13.945], [3.224, 3.629, 15.798], [3.312, 1.56, 17.795], [6.074, 7.689, 12.517], [0.932, 2.23, 14.513], [0.783, 9.021, 14.751], [2.707, 7.11, 15.487], [3.077, 0.86, 15.775], [9.773, 3.371, 16.455]]}, "run_times": ["melt and quench of 2 cells with the learned potential PET-MAD, 64 runs (166 atoms): 2,129 to 5,341 s each on 4 vCPUs (AMD EPYC, Intel Xeon).", "r²SCAN relaxation, 128 runs (166 atoms): 112 to 781 s each on 16 vCPUs (AMD EPYC, Intel Xeon).", "HSE06 single point, 4 runs (166 atoms): 390 to 720 s each on 16 vCPUs (AMD EPYC, Intel Xeon)."]}